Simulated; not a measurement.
{"formula": "SrGeO3", "space_group": "P-1", "property": "refractive index and optical absorption", "method": {"name": "r²SCAN by independent particles, moved to HSE06's gap, without excitons, local fields, phonons or spin–orbit coupling", "program": "dft", "known_error": "In our tests on 54 crystals with direct gaps over 1.2 eV, it missed the refractive index measured below the gap by 3% on average, while Abbe numbers were about a quarter too high, and absorption near the edge was often only half the measured."}, "notes": ["The remaining notes are on the crystal's structure and ground state.", "The gap in r²SCAN is typically 20 to 30% too narrow, by our tests."], "values": {"refractive_index_at_long_wavelengths": 1.72, "electronic_permittivity": 2.94, "refractive_index_at_589_nm": 1.74, "refractive_index_at_589_nm_by_polarisation": {"along a": 1.73, "perpendicular to the ac plane": 1.73, "along c": 1.74}, "birefringence_at_long_wavelengths": 0.014, "birefringence_at_589_nm": 0.013, "abbe_number": 51, "onset_of_direct_absorption_at_1_per_μm_eV": 5.43, "onset_above_band_gap_eV": 0.18, "onset_of_direct_absorption_at_10_per_μm_eV": 6.31, "direct_absorption_at_589_nm_per_μm": 0, "efficiency_of_an_ideal_solar_cell_0.5_μm_thick_by_direct_absorption_percent": 0.0}, "structure": {"cell": {"a": 8.664, "b": 9.956, "c": 11.178, "alpha": 73.93, "beta": 89.95, "gamma": 77.87}, "sites": [["Sr", "2i", 0.0681, 0.1484, 0.1562], ["Sr", "2i", 0.1011, 0.1488, 0.5155], ["Sr", "2i", 0.2483, 0.4979, 0.0105], ["Sr", "2i", 0.2486, 0.5023, 0.5087], ["Sr", "2i", 0.4153, 0.8501, 0.3371], ["Sr", "2i", 0.4237, 0.8425, 0.9858], ["Ge", "2i", 0.0032, 0.4952, 0.7507], ["Ge", "2i", 0.1056, 0.7909, 0.2165], ["Ge", "2i", 0.2406, 0.2034, 0.861], ["Ge", "2i", 0.2546, 0.7949, 0.7108], ["Ge", "2i", 0.4, 0.2037, 0.359], ["Ge", "2i", 0.4972, 0.5068, 0.7487], ["O", "2i", 0.0037, 0.5866, 0.86], ["O", "2i", 0.0426, 0.4141, 0.4035], ["O", "2i", 0.0774, 0.8963, 0.635], ["O", "2i", 0.0903, 0.1094, 0.8434], ["O", "2i", 0.1234, 0.6265, 0.178], ["O", "2i", 0.1308, 0.7631, 0.3757], ["O", "2i", 0.1849, 0.3684, 0.7403], ["O", "2i", 0.2308, 0.8965, 0.1409], ["O", "2i", 0.2436, 0.76, 0.8708], ["O", "2i", 0.2507, 0.2393, 0.0035], ["O", "2i", 0.2732, 0.1024, 0.3294], ["O", "2i", 0.3148, 0.6288, 0.6745], ["O", "2i", 0.3675, 0.2398, 0.5009], ["O", "2i", 0.3836, 0.3672, 0.2382], ["O", "2i", 0.4015, 0.8937, 0.6467], ["O", "2i", 0.42, 0.0971, 0.8444], ["O", "2i", 0.4539, 0.5865, 0.3588], ["O", "2i", 0.4949, 0.4154, 0.903]], "relaxed_in": "r²SCAN", "starting_structure": "a measured one from the Crystallography Open Database"}, "ground_state": {"method": "r²SCAN", "program": "dft", "energy_above_hull_meV_per_atom": 0, "magnetic_order": "none"}, "notes_on_the_results": {"notes": ["Every transition is moved up by 1.12 eV, which makes the least direct gap 5.25 eV, as in HSE06. That is also its band gap.", "The transition across r²SCAN's least direct gap, at Γ, is weak: its Kane energy 2|p|²/m is 0.45 eV, as a mean over polarisations. That is summed over the 2 transitions within about 0.03 eV of the lowest. The first transition at that point whose mean Kane energy is 1 eV or more lies 0.32 eV higher.", "Some polarisation reaches 1 per μm at 5.35 eV, and at 5.53 eV all of them do, a spread of 0.18 eV. The first polarisation lies at 43° from b and the last at 11° from c, 89° apart.", "Up to 12 eV, the mean ε₂, smoothed, has a peak of 3.3 at 10.3 eV.", "The onsets share the error of HSE06's gap. In our tests on crystals other than halides to which it gave 4 to 6 eV, HSE06 missed 14 measured band gaps by 0.4 eV on average, nearly always too narrow, and 28 edges of absorption by as much, either way."]}, "run_times": {"this_property": ["HSE06 single point with band energies (60 atoms, 8 k-points, bands at 1 k-point): 58 s on 32 vCPUs (AMD EPYC).", "r²SCAN single point with independent-particle optics, 2 runs (60 atoms, 24 k-points): 58 s (1 k-point for the optics, 166 empty bands) and 36 min (248 empty bands) on 16 vCPUs (AMD EPYC).", "Together these used 10 vCPU-hours."]}}